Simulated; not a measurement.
{"formula": "Mg3(PO4)2·8H2O", "space_group": "C2/c", "property": "orbital make-up of the electronic states", "method": {"name": "r²SCAN+rVV10, with Löwdin's projections of the states", "program": "our DFT code", "known_error": "In our tests on 61 crystals, our DFT code and VASP agreed within 0.05 eV on a centre and 1 point on a share nine times in ten, but another choice of orbitals often changes a share by 10 to 60% of itself, and typically moves a centre by 0.1 eV, or by 0.3 for an early metal's d and 0.7 for a metal's p."}, "notes": ["Our DFT code projects the states on free atoms' orbitals, made orthogonal by Löwdin's method, and our own script averages over energy, so counts and shares are approximate.", "A shell's centre is the mean energy of the middle 80% of its filled states, over all its element's atoms, and its marks are the means around their 10% and 90% points. Its count includes its share of the bonds, so a formally empty shell has one too.", "What a shell has below the lowest energy that is counted, as in the 2s bands of N, O and F, is left out, so its count can be short.", "Energies are from the valence-band top, and states are counted down to −12 eV. A shell may have gaps between its marks, so its centre is a mean and needn't be a level. Weight in a distant band can pull a mark far out, and the centre too.", "The shares of the highest filled and the lowest empty state are means over any states that are degenerate with them. Those within 0.3 eV can differ, since a flatter band nearby can outweigh that state.", "The remaining notes are on the crystal's structure and ground state.", "The gap in r²SCAN+rVV10 is typically 20 to 30% too narrow, by our tests."], "caution": "Some of these results are doubtful; see the notes after them.", "values": {"filled_shells": {"H 1s": {"electrons_per_atom": 0.4, "centre_eV": -6.79, "lower_mark_eV": -7.8, "upper_mark_eV": -4.0}, "P 3p": {"electrons_per_atom": 1.0, "centre_eV": -4.6, "lower_mark_eV": -5.8, "upper_mark_eV": -2.5}, "O 2p": {"electrons_per_atom": 5.1, "centre_eV": -3.07, "lower_mark_eV": -7.1, "upper_mark_eV": -0.5}}, "shares_within_0.3_eV_of_the_valence_band_top_percent": {"O 2p": 98, "the rest": 1}, "shares_within_0.3_eV_of_the_conduction_band_bottom_percent": {"H 1s": 40, "O 2p": 3, "the rest": 57}, "shares_of_the_highest_filled_state_percent": {"O 2p": 98, "H 1s": 1, "the rest": 1}, "shares_of_the_lowest_empty_state_percent": {"H 1s": 39, "O 2p": 2, "the rest": 59}}, "structure": {"cell": {"a": 4.634, "b": 27.242, "c": 9.873, "beta": 102.24}, "sites": [["Mg", "4e", 0, 0.0765, 0.25], ["Mg", "4e", 0, 0.1851, 0.25], ["Mg", "4e", 0, 0.3712, 0.25], ["H", "8f", 0.0089, 0.0894, 0.623], ["H", "8f", 0.0127, 0.1693, 0.6248], ["H", "8f", 0.1332, 0.4621, 0.8768], ["H", "8f", 0.1434, 0.2734, 0.8784], ["H", "8f", 0.1911, 0.0105, 0.649], ["H", "8f", 0.2318, 0.308, 0.4374], ["H", "8f", 0.2423, 0.2676, 0.2116], ["H", "8f", 0.2384, 0.4247, 0.4529], ["P", "8f", 0.0725, 0.3682, 0.9356], ["O", "8f", 0.1141, 0.3212, 0.5944], ["O", "8f", 0.1172, 0.4153, 0.5951], ["O", "8f", 0.1806, 0.2398, 0.1498], ["O", "8f", 0.1837, 0.0253, 0.1452], ["O", "8f", 0.1801, 0.1313, 0.1461], ["O", "8f", 0.2104, 0.0754, 0.6409], ["O", "8f", 0.2107, 0.1847, 0.6515], ["O", "8f", 0.2185, 0.3691, 0.0932]], "relaxed_in": "r²SCAN+rVV10", "starting_structure": "a calculated one from the Materials Project"}, "ground_state": {"method": "r²SCAN+rVV10", "program": "our DFT code", "energy_above_hull_meV_per_atom": 0, "magnetic_order": "none"}, "notes_on_the_results": {"notes": ["The rest of the states lies in shells that aren't named, such as most elements' outer s, or in no orbital, as between the atoms. At the conduction-band bottom it is so large that the named shells are a poor description. Most metals' empty p shells aren't projected on, so their neighbours' counts and shares take in part of that weight."]}, "run_times": {"this_property": ["Our DFT code, r²SCAN+rVV10 single point with density of states (74 atoms, 108 k-points, 1,014-point k-mesh for the density of states): 12 min on 16 vCPUs (AMD EPYC)."]}}